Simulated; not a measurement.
{"formula": "Ca7TiN6", "space_group": "Ibam", "property": "orbital make-up of the electronic states", "method": {"name": "r²SCAN, with Löwdin's projections of the states", "program": "our DFT code", "known_error": "In our tests on 61 crystals, our DFT code and VASP agreed within 0.05 eV on a centre and 1 point on a share nine times in ten, but another choice of orbitals often changes a share by 10 to 60% of itself, and typically moves a centre by 0.1 eV, or by 0.3 for an early metal's d and 0.7 for a metal's p."}, "notes": ["Our DFT code projects the states on free atoms' orbitals, made orthogonal by Löwdin's method, and our own script averages over energy, so counts and shares are approximate.", "A shell's centre is the mean energy of the middle 80% of its filled states, over all its element's atoms, and its marks are the means around their 10% and 90% points. Its count includes its share of the bonds, so a formally empty shell has one too.", "What a shell has below the lowest energy that is counted, as in the 2s bands of N, O and F, is left out, so its count can be short.", "Energies are from the valence-band top, and states are counted down to −12 eV. A shell may have gaps between its marks, so its centre is a mean and needn't be a level. Weight in a distant band can pull a mark far out, and the centre too.", "The shares of the highest filled and the lowest empty state are means over any states that are degenerate with them. Those within 0.3 eV can differ, since a flatter band nearby can outweigh that state.", "The empty d shell of Ca is projected on for the shares, and not for the counts.", "The d shell of Ca is wide enough to take in part of the neighbours' states, so its weight in the filled states can be too high.", "The remaining notes are on the crystal's structure and ground state.", "The gap in r²SCAN is typically 20 to 30% too narrow, by our tests."], "caution": "Some of these results are doubtful; see the notes after them.", "structure": {"cell": {"a": 6.293, "b": 11.444, "c": 12.722}, "sites": [["Ca", "4a", 0, 0, 0.25], ["Ca", "8j", 0.2212, 0.0454, 0], ["Ca", "16k", 0.1264, 0.2779, 0.1258], ["Ti", "4b", 0.5, 0, 0.25], ["N", "8j", 0.1115, 0.8429, 0], ["N", "16k", 0.189, 0.3948, 0.3236]], "relaxed_in": "r²SCAN", "starting_structure": "a calculated one from the Materials Project"}, "values": {"filled_shells": {"Ti 3d": {"electrons_per_atom": 2.4, "centre_eV": -1.92, "lower_mark_eV": -2.5, "upper_mark_eV": -1.0}, "N 2p": {"electrons_per_atom": 4.7, "centre_eV": -1.16, "lower_mark_eV": -2.3, "upper_mark_eV": -0.3}}, "shares_within_0.3_eV_of_the_valence_band_top_percent": {"N 2p": 82, "Ca 3d": 14, "Ti 3d": 1, "the rest": 3}, "shares_within_0.3_eV_of_the_conduction_band_bottom_percent": {"Ca 3d": 27, "Ti 3d": 10, "N 2p": 7, "the rest": 56}, "shares_of_the_highest_filled_state_percent": {"N 2p": 89, "Ca 3d": 8, "the rest": 3}, "shares_of_the_lowest_empty_state_percent": {"Ca 3d": 23, "Ti 3d": 8, "N 2p": 5, "the rest": 64}}, "ground_state": {"method": "r²SCAN", "program": "our DFT code", "energy_above_hull_meV_per_atom": 27, "magnetic_order": "none"}, "notes_on_the_results": {"notes": ["The rest of the states lies in shells that aren't named, such as most elements' outer s, or in no orbital, as between the atoms. At the conduction-band bottom it is so large that the named shells are a poor description. Most metals' empty p shells aren't projected on, so their neighbours' counts and shares take in part of that weight."]}, "run_times": {"this_property": ["Our DFT code, r²SCAN single point with density of states, 2 runs (28 atoms, 5×5×5 k-mesh, 10×10×10 k-mesh for the density of states): 91 s to 1.7 min each on 16 vCPUs (AMD EPYC).", "Of these, the runs added for the analysis of the shells (methods run: r²SCAN) used 24 vCPU-minutes.", "Of these, the runs added for the analysis of the band edges (methods run: r²SCAN) used 27 vCPU-minutes.", "A calculation may also rest on runs that weren't added for it."]}}